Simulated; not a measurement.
{"formula": "La3FeAl3Si2", "space_group": "P-62m", "property": "magnetocrystalline anisotropy and orbital moments", "method": {"name": "r²SCAN with spin–orbit coupling, in the projected form, by second variation, summed by tetrahedra", "program": "dft", "known_error": "On 20 ferromagnetic metals in our tests, given their measured structures and orders, it had the measured easy direction for 16 and the anisotropy constant within a factor of two for 10, but another order can reverse its sign. r²SCAN has no unique form for spins that can tilt. On 60 random magnets with small cells, in the DFT code but with smearing, older PAW data and coarser k-meshes, the spin–orbit part in its multicollinear form, which we trust less, differed from the projected form's by a median of 21%, and had the other sign for 6. In the projected form, second variation came within 10% of self-consistent runs for 56 of the 58 of those that had both."}, "notes": ["The anisotropy is for 0 K, and includes the dipolar energy. We haven't tested the orbital moments against measurements.", "The remaining notes are on the crystal's structure and ground state.", "r²SCAN puts the magnetic metals Cr, Fe and Co too low in energy beside many of their compounds, so one that has been made can seem unstable, most of all where that element is among its competing phases.", "r²SCAN can give a metal moments that are too large, or that the real one lacks, and can choose the wrong order."], "caution": "The crystal's structure or ground state is in some doubt; see the notes after the results.", "structure": {"cell": {"a": 7.217, "c": 4.399}, "sites": [["La", "3f", 0.4075, 0, 0], ["Fe", "1a", 0, 0, 0], ["Al", "3g", 0.7767, 0, 0.5], ["Si", "2d", "1/3", "2/3", 0.5]], "relaxed_in": "r²SCAN", "starting_structure": "a calculated one from the Alexandria database"}, "values": {"anisotropy_constant_MJ_per_m3": -0.59, "anisotropy_energy_meV_per_magnetic_atom": -0.74, "easy_plane_at_right_angles_to": "c", "direction_is_clear_of_the_k_point_error": true, "orbital_moments_μB": {"spins along c": {"La": -0.006, "Fe": 0.053}, "spins along b": {"La": -0.003, "Fe": 0.05}}}, "ground_state": {"method": "r²SCAN", "program": "dft", "energy_above_hull_meV_per_atom": 88, "magnetic_order": "antiferromagnetic"}, "notes_on_the_results": {"notes": ["In the calculated order, spins are opposed in all of the Fe–Fe pairs at 4.40 Å. The real crystal's pattern can be another.", "Spin–orbit coupling is added to the collinear state by second variation. In r²SCAN the spin moments within atomic spheres are La ±0.05 and ±0.02; Fe ±2.50 μB.", "The spins lie in the plane at right angles to c. Along c they cost 0.74 meV per magnetic atom more, so K = −0.59 MJ/m³, to within about 0.04 from the k-points and how they are summed. Within the plane, b is easier than [210] by 0.12 meV per magnetic atom. The order has less symmetry than the crystal, and this is for the domain whose spins are reversed by the shortest step along [110] and kept by that along b.", "In meV per magnetic atom, the energy along b less that along c is made of −0.62 from spin–orbit coupling in second variation with smearing, −0.10 from removing the smearing and −0.01 from the dipolar fields between the atoms (without a sample's shape). Half the change in each element's spin–orbit energy is La −0.43, Fe −0.18, Al +0.00, Si +0.00. That splits what two elements cause together equally between them, and would add up to the first part if second order were exact.", "Orbital moments are means over a site's atoms, projected on orthogonalised (Löwdin) atomic orbitals, in second variation, and positive where parallel to the atom's spin.", "The dipolar part is summed over the spin density of the run without spin–orbit coupling. It leaves out each atom's field on itself, taking an atom to be all the points that lie nearest to it.", "In its projected form, r²SCAN sees the spin density only along the direction that is being tested, so a tilt of the spins away from that direction has no exchange field.", "The finest k-mesh has 1,024 points. The directions' energies are summed on it by tetrahedra, which have no smearing but converge more slowly with the k-mesh. The density, the spin and orbital moments and the elements' shares have a Gaussian smearing of 0.1 eV. The PAW data and the cutoff, of 561 eV, are the defaults of the DFT code.", "The remaining notes are on the crystal's structure and ground state.", "In its magnetic order, a distortion strains the crystal by up to 0.3% and shifts atoms by up to 0.01 Å, which is averaged out in the structure that is given."]}, "run_times": {"this_property": ["r²SCAN single point (18 atoms, 128 k-points, spin-polarised): 40 s on 8 vCPUs (Intel Xeon).", "NumPy and SciPy, dipolar sum over the spin density: 7 s on 8 vCPUs (Intel Xeon).", "r²SCAN single point with force-theorem magnetic anisotropy, continued from the converged state, 2 runs (18 atoms, 128 k-points, spin-polarised): 1.8 min and 12 min (1,024-point k-mesh for the non-self-consistent bands) on 8 vCPUs (Intel Xeon).", "Together these used 1.9 vCPU-hours."]}}